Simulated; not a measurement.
{"formula": "SrMg11Ag", "space_group": "C2/m", "property": "plasma frequency and Fermi velocity", "method": {"name": "r²SCAN", "program": "The DFT code and BoltzTraP2 26.3.1", "known_error": "In our tests on 28 metals, its plasma frequencies missed the measured ones by 13% in the median and were mostly too high, most of all in the magnets Fe and FeSn, at 1.7 and 2.6 times the measured."}, "notes": ["The sums over the Fermi surface are at 300 K, without spin–orbit coupling. The plasma frequency is Drude's, unscreened. All electrons are taken to have one mean free path λ, which isn't calculated. Correlations that make electrons heavier are left out."], "caution": "Some of these results are doubtful; see the notes after them.", "structure": {"cell": {"a": 5.783, "b": 14.665, "c": 7.82, "beta": 110.49}, "sites": [["Sr", "2a", 0, 0, 0], ["Mg", "2c", 0, 0, 0.5], ["Mg", "4e", 0.25, 0.25, 0], ["Mg", "8j", 0.1015, 0.3932, 0.2237], ["Mg", "8j", 0.1795, 0.1745, 0.3587], ["Ag", "2d", 0, 0.5, 0.5]], "relaxed_in": "r²SCAN", "starting_structure": "a calculated one from the Alexandria database"}, "values": {"plasma_frequency_eV": 4.83, "rms_fermi_velocity_1e5_m_per_s": 6.73, "resistivity_times_mean_free_path_1e-16_ohm_m2": 15.4, "lowest_plasma_frequency_eV": 4.59, "highest_plasma_frequency_eV": 5.27, "resistivity_times_mean_free_path_along_best_axis_1e-16_ohm_m2": 13.9, "resistivity_times_mean_free_path_along_worst_axis_1e-16_ohm_m2": 16.4}, "ground_state": {"method": "r²SCAN", "program": "dft", "energy_above_hull_meV_per_atom": 9, "magnetic_order": "none"}, "notes_on_the_results": {"notes": ["The plasma frequency is 5.27 eV at 14° from a and 4.59 across that direction, with a root mean square of 4.83. On their own k-mesh, these sums have 0.47 states per eV and atom at the Fermi level.", "The resistivity times λ is 13.9 × 10⁻¹⁶ Ω m² at 18° from [10−1], 16.1 along b and 16.4 along [101], with a harmonic mean of 15.4.", "A check of the slopes at some points suggests that the interpolation makes the plasma frequency about 3% too low."]}, "run_times": {"this_property": ["r²SCAN single point with band energies, 19 runs (13 atoms, 192 k-points): from 17 s (bands at 77 k-points) to 81 s (bands at 1,737 k-points) on 16 vCPUs (AMD EPYC), summing to 15 min.", "BoltzTraP2, band interpolation and Boltzmann transport, 4 runs (13 atoms, 8 bands): from 4 s (77 irreducible k-points) to 15 s (1,525 irreducible k-points) on 4 vCPUs (Intel Xeon), summing to 33 s.", "BoltzTraP2, band interpolation and Boltzmann transport, 2 runs (13 atoms, 8 bands): 54 s (4,365 irreducible k-points) and 9.5 min (12,157 irreducible k-points) on 32 vCPUs (AMD EPYC).", "Together these used 9.5 vCPU-hours."]}}